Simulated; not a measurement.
{"formula": "BaGdCuSe3", "space_group": "Cmcm", "property": "phonon spectrum", "method": {"name": "harmonic phonons by finite displacements in r²SCAN+rVV10", "program": "The DFT code for the forces and phonopy 4.13 for the interpolation, with our own scripts for the force constants and sums", "known_error": "In our tests of r²SCAN on magnetic insulators, mostly with a U, the highest optical frequency at Γ, without any longitudinal shift, was typically 1% from the measured one and at worst 35% (17 crystals), and the entropy, which lacks the spins' part, up to 22% too low (4)."}, "notes": ["The force constants are from frozen waves at 8 distinct wavevectors, on a superlattice that is at least 8 Å across.", "Its magnetic state has less symmetry than its space group, as has any distortion that comes with it, which can split modes, and where it makes two kinds of one named point, the softer is listed.", "The LO–TO splitting is from Born charges and ε∞ found by perturbation theory with PBEsol, on the crystal as relaxed in PBEsol, so the longitudinal modes and the highest frequency are less sure than the rest.", "The optical frequencies at Γ are without the shift of the longitudinal modes.", "On a superlattice under 10 Å across the displacements may be off by 5% or more, since it has few of the long waves on which they rest.", "The sums over the modes are given whether or not the crystal survives to each temperature, and leave out anharmonicity, thermal expansion and the spins' part.", "An instability between the calculated wavevectors could be missed, as could a weak one to a uniform strain.", "The Debye temperature is that of a Debye spectrum with the same mean frequency, and can lie far from the usual one, which rests on the sound waves.", "The dispersion's lines are in the reciprocal axes of the conventional cell, and run from Γ up to the wave that doubles the primitive cell. A point with * is interpolated, which is least sure for the lowest branches, and can make a real mode imaginary. At ζ = 0 the longitudinal modes have their shift for that direction. On a superlattice under 10 Å across, a low mode with * can be off by half or more, as one was in our test of HfVGe. The moments make some equivalent directions unlike. Each line is only one of those, and its indices don't say which.", "Wavevectors q are in the reciprocal axes of the conventional cell. After ≡ comes the shortest equivalent one.", "The remaining notes are on the crystal's structure and ground state.", "The gap in r²SCAN+rVV10 is typically 20 to 30% too narrow, by our tests.", "r²SCAN+rVV10 can choose the wrong magnetic order, or give one to a crystal that really has none."], "values": {"has_imaginary_modes": false, "highest_frequency_cm-1": 212, "optical_frequencies_at_gamma_cm-1": [46, 55, 57, 64, 66, 69, 84, 87, 87, 88, 89, 90, 97, 106, 122, 131, 133, 136, 137, 146, 150, 150, 151, 158, 161, 161, 172, 174, 177, 180, 184, 189, 195], "highest_longitudinal_frequency_at_gamma_cm-1": 212, "frequencies_at_zone_boundary_cm-1": {"q = (1, 0, 0) ≡ (0, 1, 0)": [17, 40, 46, 56, 57, 58, 60, 64, 65, 69, 77, 81, 83, 88, 100, 100, 102, 131, 133, 133, 134, 135, 147, 149, 152, 154, 161, 164, 166, 169, 172, 182, 182, 192, 194, 197], "q = (0, 0, 1/2)": [24, 24, 33, 33, 54, 54, 67, 67, 81, 81, 86, 86, 91, 91, 101, 101, 104, 104, 132, 132, 136, 136, 150, 150, 154, 154, 160, 160, 168, 168, 174, 174, 182, 182, 211, 211], "q = (1, 0, 1/2) ≡ (0, 1, 1/2)": [38, 38, 51, 51, 57, 57, 62, 62, 72, 72, 81, 81, 83, 83, 97, 97, 116, 116, 132, 132, 134, 134, 152, 152, 153, 153, 160, 160, 166, 166, 171, 171, 192, 192, 202, 202], "q = (1/2, 1/2, 0)": [55, 57, 63, 64, 70, 73, 75, 78, 80, 82, 85, 89, 91, 96, 105, 112, 112, 134, 135, 143, 145, 147, 149, 150, 151, 158, 160, 166, 168, 168, 172, 173, 175, 180, 185, 191], "q = (1/2, 1/2, 1/2)": [56, 56, 67, 67, 73, 73, 79, 79, 84, 84, 89, 89, 93, 93, 102, 102, 123, 123, 138, 138, 145, 145, 151, 151, 154, 154, 164, 164, 166, 166, 169, 169, 179, 179, 193, 193]}, "dispersion_cm-1": {"(ζ, 0, 0)": {"ζ = 0": [0, 0, 0, 46, 55, 57, 64, 66, 69, 84, 87, 87, 88, 89, 90, 97, 106, 122, 131, 133, 137, 146, 150, 150, 150, 158, 161, 161, 172, 174, 177, 180, 184, 185, 189, 195], "ζ = 1/2*": [55, 57, 63, 67, 70, 71, 76, 78, 80, 82, 83, 90, 90, 99, 104, 105, 126, 128, 134, 145, 145, 147, 149, 150, 150, 159, 161, 166, 167, 168, 171, 175, 175, 180, 185, 191], "ζ = 1": [17, 40, 46, 56, 57, 58, 60, 64, 65, 69, 77, 81, 83, 88, 100, 100, 102, 131, 133, 133, 134, 135, 147, 149, 152, 154, 161, 164, 166, 169, 172, 182, 182, 192, 194, 197]}, "(0, ζ, 0)": {"ζ = 0": [0, 0, 0, 46, 55, 57, 64, 66, 69, 84, 87, 87, 88, 90, 91, 97, 120, 123, 131, 133, 135, 137, 146, 150, 150, 151, 158, 161, 165, 174, 177, 180, 183, 189, 194, 195], "ζ = 1/2*": [16, 30, 40, 43, 56, 58, 59, 60, 67, 81, 82, 83, 85, 88, 98, 98, 113, 129, 131, 133, 134, 135, 147, 149, 151, 153, 159, 162, 165, 173, 177, 181, 181, 191, 195, 196], "ζ = 1": [17, 40, 46, 56, 57, 58, 60, 64, 65, 69, 77, 81, 83, 88, 100, 100, 102, 131, 133, 133, 134, 135, 147, 149, 152, 154, 161, 164, 166, 169, 172, 182, 182, 192, 194, 197]}, "(0, 0, ζ)": {"ζ = 0": [0, 0, 0, 48, 55, 57, 64, 66, 69, 84, 87, 88, 88, 89, 97, 98, 106, 122, 131, 133, 135, 137, 150, 150, 151, 158, 160, 161, 161, 172, 177, 178, 180, 184, 195, 212], "ζ = 1/4*": [11, 17, 29, 42, 46, 63, 63, 68, 71, 84, 86, 87, 89, 90, 97, 99, 104, 116, 131, 133, 136, 137, 150, 151, 151, 157, 159, 161, 164, 171, 175, 176, 180, 182, 204, 212], "ζ = 1/2": [24, 24, 33, 33, 54, 54, 67, 67, 81, 81, 86, 86, 91, 91, 101, 101, 104, 104, 132, 132, 136, 136, 150, 150, 154, 154, 160, 160, 168, 168, 174, 174, 182, 182, 211, 211]}}, "density_of_states": {"bin_width_cm-1": 20, "percent_of_modes": [0, 2, 8, 14, 18, 6, 9, 16, 18, 8, 1]}, "mean_frequency_cm-1": 121, "mean_frequency_by_element_cm-1": {"Ba": 84, "Gd": 107, "Cu": 112, "Se": 141}, "debye_temperature_of_the_mean_frequency_K": 232, "widest_gap_cm-1": 0, "zero_point_energy_meV_per_atom": 22.4, "vibrational_free_energy_meV_per_atom": {"50 K": 21, "100 K": 16, "200 K": -10, "298 K": -47, "600 K": -205, "1000 K": -475}, "vibrational_entropy_J_per_K_mol_atoms": {"50 K": 6.0, "100 K": 16.6, "200 K": 31.6, "298 K": 41.0, "600 K": 58.2, "1000 K": 70.9}, "isochoric_heat_capacity_J_per_K_mol_atoms": {"50 K": 10.9, "100 K": 19.2, "200 K": 23.3, "298 K": 24.2, "600 K": 24.7, "1000 K": 24.9}, "isochoric_specific_heat_at_298_K_J_per_g_K": 0.244, "mean_on_site_force_constant_N_per_m": {"Ba": 65, "Gd": 125, "Cu": 54, "Se": 100}, "rms_displacement_along_one_axis_at_298_K_Å": {"Ba": 0.11, "Gd": 0.089, "Cu": 0.122, "Se": 0.093}, "rms_displacement_along_one_axis_at_0_K_Å": {"Ba": 0.041, "Gd": 0.035, "Cu": 0.053, "Se": 0.042}, "rms_displacement_by_axis_at_298_K_Å": {"Ba": {"a": 0.087, "b": 0.102, "c": 0.135}, "Gd": {"a": 0.084, "b": 0.099, "c": 0.085}, "Cu": {"a": 0.13, "b": 0.12, "c": 0.115}, "Se": {"a": 0.089, "b": 0.095, "c": 0.096}}}, "structure": {"cell": {"a": 4.17, "b": 13.912, "c": 10.673}, "sites": [["Ba", "4c", 0, 0.2541, 0.25], ["Gd", "4a", 0, 0, 0], ["Cu", "4c", 0, 0.5328, 0.25], ["Se", "4c", 0, 0.9319, 0.25], ["Se", "8f", 0, 0.3641, 0.5638]], "relaxed_in": "r²SCAN+rVV10", "starting_structure": "a measured one from the Crystallography Open Database"}, "ground_state": {"method": "r²SCAN+rVV10", "program": "dft", "energy_above_hull_meV_per_atom": 0, "magnetic_order": "antiferromagnetic"}, "notes_on_the_results": {"notes": ["The zone's boundary is listed only where a wave doubles the cell. The softest mode there has 35% of its kinetic energy on Se, 31% on Ba and 29% on Gd, and moves the atoms mostly along c. Ba moves furthest.", "The spectrum has no gap wider than 6 cm⁻¹.", "The forces are those of its calculated antiferromagnetic order at 0 K."]}, "run_times": {"this_property": ["r²SCAN+rVV10 single point, 97 runs (spin-polarised): from 45 s (24 atoms, 48 k-points) to 3.7 min (48 atoms, 24 k-points) on 16 vCPUs (AMD EPYC), summing to 3.5 h.", "PBEsol single point (24 atoms, 20 k-points, spin-polarised): 33 s on 4 vCPUs (AMD EPYC).", "PBEsol single point (24 atoms, 72 k-points, spin-polarised): 35 s on 16 vCPUs (AMD EPYC).", "PBEsol relaxation (24 atoms, 20 k-points, spin-polarised, 6 steps): 26 s on 16 vCPUs (AMD EPYC).", "PBEsol single point with band energies, 2 runs (24 atoms, 72 k-points, spin-polarised): 45 s (bands at 30 k-points) and 75 s (bands at 69 k-points) on 16 vCPUs (AMD EPYC).", "PBEsol DFPT permittivity and Born charges with their ground state (24 atoms, 40 k-points, further k-points of its own for the field's response, spin-polarised): 6.7 min on 16 vCPUs (AMD EPYC).", "phonopy, phonon spectrum and thermal properties from given force constants (12 atoms): 3 s on 4 vCPUs (AMD EPYC).", "phonopy, phonon density of states from given force constants (12 atoms): 2 s on 4 vCPUs (AMD EPYC).", "phonopy, phonon dispersion from given force constants (12 atoms): 1 s on 4 vCPUs (AMD EPYC).", "Together these used 58 vCPU-hours."]}}